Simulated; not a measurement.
{"fragment": "cyclo[CH(SiCl)CHCHCHCH]", "formula": "SiC5H5Cl", "face": "IrSi(011)", "about": "Part of a network of reactions for the thermal atomic layer deposition of IrSi on itself. The slab was cut from the crystal at rev-vdW-DF2's lattice (a = 5.556, b = 3.295, c = 6.265 Å), and is 7.4 Å thick, with its lowest 50% of atoms held and Si outermost. In rev-vdW-DF2 it had the lowest surface energy, by only 1 to 3%, of 38 endings of 9 low-index faces that aren't polar, each in its smallest cell, at chemical potentials midway between those of the film's equilibria with its two neighbouring solids. In rev-vdW-DF2's tests of this slab with Cl, CO and an adatom, a finer k-mesh than the energies' moved an energy of adsorption by up to 0.03 eV (1.6%), and more held layers by 0.07 eV (4.1%), where the percentages are of those energies' mean size.", "method": "Plane-wave PAW DFT. rev-vdW-DF2 made the structures and vibrations, from starts that learned potentials proposed, and r²SCAN+rVV10, optB88-vdW and RPBE are single points on those structures. optB88-vdW is close kin to rev-vdW-DF2, so their agreement shows little, and RPBE has no dispersion, so it binds large fragments too weakly. A star marks what is adsorbed. Each fragment is alone in its cell on a clean face, where a film that grows is crowded and rough. Energies are electronic, with no zero-point energy unless they say so. The slab is Ir48Si48, with its lowest 48 atoms held, in a cell of 1.57 nm² by 25 Å, with a dipole correction. Its k-mesh is 2×2 shifted for structures and 2×2 shifted for energies, which are extrapolated from a Gaussian smearing of 0.2 eV. Each energy had a search for lower electronic states. rev-vdW-DF2's also tested for a magnet, and the other methods have spin only where it found one. Free molecules and solids were relaxed in rev-vdW-DF2 too, in cells and meshes of their own, and each method has one cutoff for them and the slab. Atoms count as bonded within 1.22 times the sum of their covalent radii plus 0.1 Å, and hollows of different stacking aren't told apart. Wavenumbers are with the slab held still, so by the reduced mass the stretch of a bond to one of its atoms is too low, by up to about half where that atom is much the lighter.", "search": "The learned potential PET-MAD relaxed 112 starts, which were made by docking it at random sites. It then tried 96 changes to the lowest. Another learned potential relaxed 144 more starts. DFT relaxed 5 of the proposed structures.", "known_errors": ["Against 9 binding energies of H, O and small molecules on Ru, Rh and Ir, derived from measurements, the mean absolute error was 0.33 eV (29% of the mean size) in rev-vdW-DF2, 0.49 (43%) in r²SCAN+rVV10, 0.33 (29%) in optB88-vdW and 0.29 (25%) in RPBE. In rev-vdW-DF2, all of them were too strong. RPBE's error is mostly that of NH₃ and two alkanes, which it binds too weakly or not at all. In rev-vdW-DF2, 7 differences between them of over 0.2 eV (0.61 on average) were 25% off, and 100% had the right sign. So rev-vdW-DF2 missed our pass mark (0.2 eV and 25%, with differences under 50% off and 85% right in sign). Trends between faces are barely tested. No measured case had a halogen, a precursor or a large ligand, or was on Mo or a compound.", "A random 75 early fragments were searched again, about three times as hard and from another seed. In rev-vdW-DF2 that found a state over 0.1 eV lower (3% of a mean formation energy) in 6 of them, by at most 0.8 eV. The larger ones among them had had about 50 to 65 starts on PET-MAD, where later ones have 112."], "first_starts_that_became_something_else_on_PET-MAD": {"[Cl][Si]1[CH]2[CH][CH][CH][CH]21*": 21, "cyclo[CH(Si)CHCHCHCH]* + Cl*": 4, "cyclo[CCHCH(SiCl)CHCH]* + H*": 3, "(Cp)* + Cl* + Si*": 2, "others": 4}, "formation_energy_eV": {"reaction": "HCl(g) + SiH4(g) + 5 CH4(g) → cyclo[CH(SiCl)CHCHCHCH]* + 10 H2(g)", "rev-vdW-DF2": 2.6, "r²SCAN+rVV10": 2.93, "optB88-vdW": 2.86, "RPBE": 5.06, "range": "2.46 eV, 73% of their mean size (0.33 eV without RPBE)", "signs": "agree"}, "in_rev-vdW-DF2": {"bonded": "Si to 2 Ir; C to 1 Si; C to 1 Ir (×3)", "bonds_to_the_slab_Å": {"Si2–Ir(s)": [2.34, 2.35], "C5–Si(s)": [1.93], "C7–Ir(s)": [2.18], "C9–Ir(s)": [2.31], "C11–Ir(s)": [2.45]}, "own_bonds_Å": {"Cl1–Si2": 2.12, "Si2–C3": 1.9, "C3–C5": 1.56, "C5–C7": 1.54, "C7–C9": 1.48, "C3–C11": 1.51, "C9–C11": 1.4}, "bader_charge_e": -0.01, "bader_charges_e": {"Cl1": -0.74, "Si2": 2.03, "C3": -0.61, "C5": -0.6, "C7": -0.08, "C9": -0.07, "C11": -0.09}, "work_function_eV": {"clean": 4.95, "with_it": 4.54}, "d_band_centre_of_the_bonded_atoms_when_clean_eV": -2.11, "largest_move_of_a_slab_atom_Å": 0.3, "poses_and_their_eV_above_it_on_the_structures_mesh": [["Si to 2 Ir; C to 1 Si; C to 1 Ir (×3)", 0.0], ["Si to 2 Ir; C to 1 Si (×2); C to 1 Ir", 0.02]], "structure_Å": "Cl1 0.00 0.00 2.56; Si2 0.30 1.56 1.16; C3 0.83 3.07 2.20; H4 0.66 2.79 3.25; C5 0.04 4.36 1.84; H6 -0.55 4.71 2.70; C7 1.12 5.38 1.41; H8 1.02 6.36 1.90; C9 2.44 4.76 1.64; H10 3.29 5.38 1.91; C11 2.28 3.41 2.00; H12 3.07 2.84 2.50; Ir(s) 1.47 1.06 -0.82; Ir(s) -1.16 2.02 -0.62; Si(s) -0.94 4.37 0.18; Ir(s) 1.02 5.59 -0.76; Ir(s) 3.06 3.68 -0.31"}, "run_times": ["a search for a fragment's poses with the learned potential PET-MAD (108 atoms): 583 s on 16 vCPUs (AMD EPYC).", "relaxations with a learned potential, and not DFT (108 atoms): 10 s on one shared H100.", "rev-vdW-DF2 relaxation of a slab, 6 runs (96 to 108 atoms): 55 to 607 s each on 16 vCPUs (AMD EPYC, Intel Xeon).", "rev-vdW-DF2 single point on a slab, with a search for lower electronic states, 4 runs (96 to 108 atoms): 29 to 288 s each on 16 vCPUs (AMD EPYC).", "r²SCAN+rVV10 single point on a slab, with a search for lower electronic states, 2 runs (96 to 108 atoms): 116 to 156 s each on 16 vCPUs (AMD EPYC).", "optB88-vdW single point on a slab, with a search for lower electronic states, 2 runs (96 to 108 atoms): 31 to 121 s each on 16 vCPUs (AMD EPYC, Intel Xeon).", "RPBE single point on a slab, with a search for lower electronic states, 2 runs (96 to 108 atoms): 21 to 51 s each on 16 vCPUs (AMD EPYC).", "rev-vdW-DF2 force constants of an adsorbate by finite differences in the DFT code, 2 runs (108 atoms): 1,065 to 1,140 s each on 16 vCPUs (Intel Xeon)."]}